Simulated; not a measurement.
{"formula": "Na6BeS4", "space_group": "P6_3mc", "property": "relaxed structure and formation energy", "method": {"name": "r²SCAN", "program": "dft", "known_error": "On compounds other than oxides and halides in our tests, it missed measured formation enthalpies by 0.06 eV per atom and volumes by 1.6% on average. Its competing phases and elements may have used any of our builds. Put on one zero, their energies agreed within 0.13 meV per atom in nine of ten, but about one magnetic run in fifty ended in another state."}, "notes": ["A learned potential took the relaxation's first steps, and DFT finished it. No distortion of lower symmetry was looked for, except any that an order of spins or orbitals brings, so the crystal may be unstable against one.", "The hull is built from a list of measured and predicted phases of these elements, in the same method. Most of those were relaxed by a learned potential and then loosely by DFT, which in a few left the potential's cell as it was.", "A label such as Na1 counts that element's sites, in the structure's order.", "The formation energy is relative to bcc Na, hcp Be and orthorhombic S₈.", "Our list of phases has no other structure of this formula, so none was compared.", "The gap in r²SCAN is typically 20 to 30% too narrow, by our tests."], "structure": {"cell": {"a": 8.688, "c": 6.775}, "sites": [["Na", "6c", 0.147, 0.853, 0], ["Na", "6c", 0.4718, 0.5282, 0.3176], ["Be", "2b", "1/3", "2/3", 0.7082], ["S", "2b", "1/3", "2/3", 0.0288], ["S", "6c", 0.1956, 0.8044, 0.6052]], "relaxed_in": "r²SCAN", "before_relaxation": {"source": "a guess, made by putting other elements into another crystal's structure, and relaxing or resizing it with learned potentials", "space_group": "P6_3mc", "cell": {"a": 8.7, "c": 6.759}, "sites": [["Na", "6c", 0.1474, 0.8526, 0], ["Na", "6c", 0.4721, 0.5279, 0.3158], ["Be", "2b", "1/3", "2/3", 0.7068], ["S", "2b", "1/3", "2/3", 0.0267], ["S", "6c", 0.1964, 0.8036, 0.604]]}}, "values": {"formation_energy_eV_per_atom": -1.275, "energy_above_hull_meV_per_atom": 5, "cohesive_energy_eV_per_atom": 3.28, "band_gap_eV": 3.0, "gap_is_direct": true, "least_direct_gap_eV": 3.0, "density_g_per_cm3": 2.06, "volume_Å3_per_atom": 20.13, "magnetic_order": "none", "dimensions_of_bonding": 3, "is_polar": true, "nearest_neighbours_Å": {"Be–S": 2.17, "Na–S": 2.75}, "neighbours": {"Na1": "4 S (2 at 2.75, 1 at 2.77 and 1 at 2.81 Å) [NaS₄, with angles of 79, 105, 109 and 136°]", "Na2": "6 S at 2.85 to 3.26 Å, 1 Be at 3.03 Å and 2 Na at 3.13 Å [NaS₆ octahedron, uneven bonds, angles 69 to 102°]", "Be": "4 S (1 at 2.17 and 3 at 2.19 Å) [BeS₄ tetrahedron]", "S1": "1 Be at 2.17 Å and 9 Na (3 at 2.81, 3 at 2.86 and 3 at 3.26 Å)", "S2": "1 Be at 2.19 Å and 7 Na at 2.75 to 2.98 Å"}, "lowest_mixture_of_other_formulas": [{"formula": "Na2S", "space_group": "Fm-3m", "share_of_atoms": 0.545, "formation_energy_eV_per_atom": -1.274, "structure_is_from": "the Materials Project"}, {"formula": "Na2BeS2", "space_group": "Ibam", "share_of_atoms": 0.455, "formation_energy_eV_per_atom": -1.286, "structure_is_by_analogy": true}], "energy_above_that_mixture_meV_per_atom": 5}, "notes_on_the_results": {"notes": ["Through its 4 S, Na1 shares faces with 2 Na, edges with 2 Na and 1 Be, and corners with 16 Na (Na–S–Na 88 to 150°) and 2 Be. Through its 6 S, Na2 shares faces with 4 Na and 1 Be, edges with 6 Na and 1 Be, and corners with 16 Na (Na–S–Na 120 to 150°) and 1 Be. Through its 4 S, Be shares faces with 3 Na, edges with 6 Na, and corners with 9 Na.", "The relaxed crystal is itself among the listed phases, one built by analogy with a form of Na₆ZnS₄.", "No moments survive from a start with parallel spins.", "The band gap is direct, at Γ."]}, "run_times": {"relaxation_and_ground_state": ["The learned potential PET-MAD, first guess at the structure, which DFT may not use (22 atoms): 11 s on 4 vCPUs (Intel Xeon).", "r²SCAN single point, 2 runs (22 atoms): 48 s (36 k-points, spin-polarised) and 54 s (150 k-points) on 4 vCPUs (Intel Xeon).", "r²SCAN relaxation (22 atoms, 36 k-points, 3 steps): 9 s on 16 vCPUs (Intel Xeon).", "r²SCAN single point with band energies (22 atoms, 36 k-points, bands at 40 k-points): 12 s on 16 vCPUs (Intel Xeon).", "r²SCAN single point with band energies (22 atoms, 36 k-points, bands at 3 k-points): 27 s on 4 vCPUs (Intel Xeon).", "Together these used 15 vCPU-minutes."]}}